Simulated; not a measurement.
{"formula": "HfZrO4", "space_group": "P-1", "property": "point defect", "of": {"defect": "interstitial Zr"}, "method": {"name": "HSE06 supercell at one k-point, with the atoms relaxed from where r²SCAN left them after a search in PBEsol, and corrected for its size, with r²SCAN's changes of energy in a larger supercell of 144 atoms", "program": "VASP 6.6.1, with our DFT code for the band gap and the permittivities, and pydefect 0.10.1 for the correction", "known_error": "This sort of defect wasn't checked systematically, but donors' levels deeper than 0.1 eV were 0.3 eV from measured ones on average, and anion vacancies' 0.5 eV; those tests had no larger supercell and no relaxation in the hybrid."}, "notes": ["Charges from +4 to 0 were calculated, in a supercell of 72 atoms whose images lie 9.5 Å apart. There, at one mean-value k-point, away from Γ, VASP relaxed 43 defect structures with PBEsol, and then, with r²SCAN, the best at each charge that the defect held. A relaxation stops, often at its first step in the second functional, once it is predicted to gain under 4 meV more in the first or 8 meV in the second, and that gain is counted. One that runs out of steps may have up to 50 meV left. The size correction (after Kumagai and Oba) uses a static permittivity of 16 to 21 by axis.", "Each charge's spin was chosen in PBEsol, at a k-point that splits degenerate levels, so a higher one may be the true one. Only its likeliest places were calculated, so a lower one may have been missed. Only the nearest neighbours are listed, so longer bonds may be left out.", "The remaining notes are on the crystal's structure and ground state.", "The gap in r²SCAN is typically 20 to 30% too narrow, by our tests."], "caution": "Some of these results are doubtful; see the notes after them.", "values": {"host_band_gap_eV": 5.43, "stable_charges": [4, 3, 2, 1, 0], "further_charges_may_be_stable": true, "transition_levels": [{"charges": "+4/+3", "above_valence_band_eV": 2.85, "below_conduction_band_eV": 2.58}, {"charges": "+3/+2", "above_valence_band_eV": 3.61, "below_conduction_band_eV": 1.82}, {"charges": "+2/+1", "above_valence_band_eV": 3.99, "below_conduction_band_eV": 1.44}, {"charges": "+1/0", "above_valence_band_eV": 4.79, "below_conduction_band_eV": 0.64}], "capture_of_a_carrier": {"charge_before": 3, "captures": "hole", "zero_phonon_line_eV": 2.85, "relaxation_energy_eV": 0.89, "mean_phonon_energy_meV": null, "huang_rhys_factor": null, "classical_barrier_to_nonradiative_capture_eV": null, "emission_peak_if_radiative_eV": 1.96, "emission_width_at_300_K_eV": 0.62}}, "structure": {"cell": {"a": 5.134, "b": 5.204, "c": 5.313, "alpha": 89.89, "beta": 80.57, "gamma": 89.85}, "sites": [["Hf", "2i", 0.223, 0.4588, 0.2084], ["Zr", "2i", 0.2246, 0.0427, 0.7095], ["O", "2i", 0.0505, 0.7553, 0.9783], ["O", "2i", 0.052, 0.7404, 0.4781], ["O", "2i", 0.429, 0.1673, 0.3436], ["O", "2i", 0.4319, 0.3343, 0.8448]], "relaxed_in": "r²SCAN", "starting_structure": "an ordered model of a disordered alloy, made by putting other elements into a structure from the Materials Project or the Crystallography Open Database and relaxing it with the learned potential PET-OMat"}, "ground_state": {"method": "r²SCAN", "program": "our DFT code", "energy_above_hull_meV_per_atom": 0, "magnetic_order": "none"}, "notes_on_the_results": {"notes": ["VASP then relaxed the perfect cell and five of the defect's structures in HSE06, on the same lattice. The perfect cell's atoms moved by up to 0.01 Å, which gained 0.03 eV, and the defect's structures were given the same moves beforehand. The valence-band top is the perfect cell's highest level, moved by r²SCAN's step from its k-point to the true top. The gap of 5.43 eV is HSE06's by our DFT code on r²SCAN's structure, plus the 0.05 eV by which relaxing widened it at the cell's k-point. These values leave out spin–orbit coupling, which hardly changes the ground state's gap.", "With r²SCAN, VASP also relaxed the states that are stable or nearly so in a larger supercell, of 144 atoms whose images lie 12.4 Å apart, and corrected them likewise. That changed their energies by −0.08 eV at +4, −0.11 eV at +3, 0.00 eV at +2, −0.04 eV at +1 and −0.04 eV at 0. HSE06 wasn't run in that cell, and its energies at those charges are given the same changes. A still larger cell might move a level by up to as much again, either way.", "As the Fermi level rises through the gap, the defect's charge goes from +4 to +3, then +2, then +1, then 0. (+4/+3) lies 2.85 eV above the valence-band top and 2.58 eV below the conduction-band bottom. (+3/+2) lies 3.61 eV above the valence-band top and 1.82 eV below the conduction-band bottom. (+2/+1) lies 3.99 eV above the valence-band top and 1.44 eV below the conduction-band bottom. (+1/0) lies 4.79 eV above the valence-band top and 0.64 eV below the conduction-band bottom. No negative state was found to be stable in the gap.", "Counting from the valence-band top, the study from r²SCAN's energies, in HSE06's gap of 5.38 eV on r²SCAN's structure, has (+4/+3) at 2.79 eV; (+3/+2) at 3.51 eV; (+2/+1) at 3.88 eV; (+1/0) at 4.58 eV.", "At a charge of +4, it has 5 O at 1.97 to 2.16 Å. At a charge of +3, with one unpaired electron and 83% of the atoms' spin on two Zr, it has 7 O at 2.03 to 2.44 Å. At a charge of +2, it has 7 O at 2.12 to 2.50 Å and 1 Zr at 2.54 Å. At a charge of +1, with one unpaired electron and 77% of the atoms' spin on two Zr, it has 7 O at 2.13 to 2.48 Å and 1 Zr at 2.55 Å. At a charge of 0, it has 6 O at 2.14 to 2.48 Å and 2 Hf at 2.58 Å.", "The defect's own relaxation in HSE06 gained 0.02 eV at +4, 0.02 eV at +3, 0.02 eV at +2, 0.02 eV at +1 and 0.01 eV at 0.", "At a charge of +3 the defect can capture a hole from the valence-band top, which frees 2.85 eV. The atoms then rearrange, by 37.0 amu^½ Å in mass-weighted distance, and give 0.89 eV to phonons, so the emission peaks at 1.96 eV. Of that relaxation, 0.34 eV is the correction for the cell's size, mostly for the ions' polarisation beyond it. The motion and its forces are only those within the cell. An atom moves by 1.5 Å or more, so that distance is too long if a like site lies nearer. By the forces that set off that motion, the phonons' mean energy is 68 meV, and so the Huang–Rhys factor is 13. That makes the band 0.58 eV wide at half its height in the cold, and 0.62 eV at 300 K. The two states' parabolas cross 1.1 eV up, which is the classical barrier to capture without light. Any error in HSE06's gap passes into these energies. One pair of parabolas doesn't describe so long a move, so the phonons' energy, the Huang–Rhys factor and the barrier can't be trusted. In our one test, HSE06 put the emission of C in GaN 0.6 eV too low.", "Where Zr has a partly filled d or f shell, its levels are less sure, since its starting structures and spins are r²SCAN's, and a hybrid too can misplace such a shell. No run was made at a negative charge, since the search stops where PBEsol shows no level of the defect's own for more electrons, so such a state isn't ruled out.", "HSE06 often makes so wide a gap too narrow, by a few tenths of an eV or, in the widest, by over 2 eV, so levels may lie further from one edge or both than is given, and one just inside the true gap may be missed."]}, "run_times": {"this_property": ["Our DFT code, r²SCAN single point (12 atoms, 72 k-points): 6 s on 4 vCPUs (AMD EPYC).", "Our DFT code, HSE06 single point with band energies (12 atoms, 48 k-points, bands at 5 k-points): 41 s on 16 vCPUs (AMD EPYC).", "Our DFT code, r²SCAN single point with band energies (12 atoms, 160 k-points, bands at 4 k-points): 9 s on 4 vCPUs (AMD EPYC).", "Our DFT code, r²SCAN DFPT Γ-point phonons, permittivity and Born charges with their ground state (12 atoms, 72 k-points, further k-points of its own for the field's response): 25 s on 16 vCPUs (AMD EPYC).", "pydefect, finite-size charge corrections, 45 runs: 2 to 3 s each on 4 vCPUs, summing to 91 s.", "Its runs, timed or not, include those on the perfect crystal, and the semilocal search for the defect's structures."]}}